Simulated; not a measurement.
{"formula": "Sr3CaRh", "space_group": "C222_1", "property": "plasma frequency and Fermi velocity", "method": {"name": "r²SCAN+rVV10", "program": "The DFT code and BoltzTraP2 26.3.1", "known_error": "In our tests on 28 metals, its plasma frequencies missed the measured ones by 13% in the median and were mostly too high, most of all in the magnets Fe and FeSn, at 1.7 and 2.6 times the measured."}, "notes": ["BoltzTraP2 interpolated the bands from 236 irreducible k-points. The sums over the Fermi surface are at 300 K, without spin–orbit coupling. The plasma frequency is Drude's, unscreened. All electrons are taken to have one mean free path λ, which isn't calculated. Correlations that make electrons heavier are left out."], "values": {"plasma_frequency_eV": 2.61, "rms_fermi_velocity_1e5_m_per_s": 4.12, "resistivity_times_mean_free_path_1e-16_ohm_m2": 30.6, "lowest_plasma_frequency_eV": 2.54, "highest_plasma_frequency_eV": 2.65, "resistivity_times_mean_free_path_along_best_axis_1e-16_ohm_m2": 29.7, "resistivity_times_mean_free_path_along_worst_axis_1e-16_ohm_m2": 32.3}, "structure": {"cell": {"a": 8.256, "b": 14.578, "c": 6.876}, "sites": [["Sr", "4b", 0, 0.0768, 0.25], ["Sr", "8c", 0.2463, 0.3354, 0.2291], ["Ca", "4b", 0, 0.5724, 0.25], ["Rh", "4a", 0.7409, 0, 0]], "relaxed_in": "r²SCAN+rVV10", "starting_structure": "a calculated one from the Alexandria database"}, "ground_state": {"method": "r²SCAN+rVV10", "program": "dft", "energy_above_hull_meV_per_atom": 31, "magnetic_order": "none"}, "notes_on_the_results": {"notes": ["The plasma frequency is 2.65 eV along b, 2.63 along c and 2.54 along a, with a root mean square of 2.61. On their own k-mesh, these sums have 0.64 states per eV and atom at the Fermi level.", "The resistivity times λ is 29.7 × 10⁻¹⁶ Ω m² along c, 30.1 along b and 32.3 along a, with a harmonic mean of 30.6."]}, "run_times": {"this_property": ["r²SCAN+rVV10 single point with band energies, 5 runs (10 atoms, 120 k-points): from 16 s (bands at 42 k-points) to 77 s (bands at 320 k-points) on 16 vCPUs (AMD EPYC), summing to 2.8 min.", "BoltzTraP2, band interpolation and Boltzmann transport, 3 runs (10 atoms, 6 bands): from 2 s (42 irreducible k-points) to 3 s (236 irreducible k-points) on 4 vCPUs (Intel Xeon), summing to 8 s.", "Together these used 46 vCPU-minutes."]}}